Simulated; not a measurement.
{"film": "amorphous In–Zn oxide (In:Zn = 5:1)", "defect": "one added H", "method": "Plane-wave PAW DFT in VASP 6.6.1, with the potentials In_d, Ga_d_GW, Zn, O and H, at 450 eV, in a periodic amorphous cell of about 72 metal atoms, made self-consistent at the one k-point (¼, ¼, ¼). Each run begins with a rough one in PBEsol, which in a charged cell gives a BRMIX warning, as it starts from neutral atoms. Every run is a single point at a structure that r²SCAN relaxed in our DFT code, in a cell that a learned potential had quenched. A defect's structure is a minimum from a search about one site. It needn't be the lowest there, nor its charge the stable one. The cell has one defect for about 100 O, and a uniform background cancels any charge. Its O are matched to the perfect film's by the least movement, which also names any vacant site, and a distance from the defect is from the nearest of that site and its H. r²SCAN and LAK are meta-GGAs, and HSE06 is a screened hybrid. A quadrupole coupling, as NMR sees it, is C_Q = eQV_zz/h, where V_zz is the largest principal value in size of the electric field gradient at the nucleus, with the atoms at rest and no spin. η is that tensor's asymmetry, from 0 to 1, and near 1 the sign of C_Q means little. Q is 2.85783 for ²H, −25.58 for ¹⁷O, 772 for ¹¹⁵In, 107 for ⁷¹Ga and 122 for ⁶⁷Zn, in mb (Pyykkö, Mol. Phys. 116, 1328, 2018), the last good to 8%. The cores are frozen, so their polarisation is left out. The atoms described are any H, any hydroxyl's O, the nearest metal to any H on metal and, where electrons are trapped, the nearby metal or pair of metals whose spheres gain most s electrons in r²SCAN. Beside an H, those must also match the metals that hold the electrons in our DFT code. If that leaves no O or no metal, the most changed one is added, which is that within 4 Å whose 1s level the defect moves most, up or down. In, Ga and Zn count as bonded to O within 2.65, 2.35 and 2.5 Å, and to H within 2.45, 2.2 and 2.25, and H to O within 1.3.", "film's_making": "The film is modelled by 7 cubic, periodic and stoichiometric cells of 174 atoms, with no surface and no hydrogen of their own. A learned potential cooled each from a melt, at 30 K/ps from 1,900 to 700 K, at no pressure. Most compositions were cooled more slowly, but those like this one then tend to crystallise. 1 more of this film's cells was dropped for beginning to crystallise. r²SCAN relaxed the cells to zero pressure, though a cube keeps a shear stress of about 1 GPa, and aged them: it put a vacancy (neutral, and +2) or a proton at each O, or a hydride beside each metal atom, relaxed, undid that and relaxed again, and kept any form that was over 0.04 eV lower with no O–O or metal–metal bond. A wider search can still find lower ones. A sputtered or ALD film isn't made so, and its structure may differ.", "known_errors": "Against PySCF's r²SCAN with all electrons in 11 small molecules, the gradients at In, Ga and Zn were on average 10 to 12% too small with the usual potentials, and 2 to 4% with semicore ones, which free the next s and p shells. With either they were about 4% too small at O, and 3% too large at H. In four cells of amorphous InGaZnO₄, semicore potentials raised In's by 10%, Ga's by 9% and Zn's by 4%. No value here is corrected for that. In five defects' cells with the usual potentials, a cutoff of 600 eV or four k-points moved an element's in r²SCAN by under 1% on average. No larger cell was tried, and no second code has repeated a film.", "lab_check": "Against seven measured couplings of Zn, Ga and O in crystalline oxides and hydroxides, r²SCAN's median miss was 20%, which misses our bar of 15%, LAK's 20% and HSE06's 18%. r²SCAN's were 20 to 26% too small at three Ga, 43% at the one Zn, and up to 17% too large at three O. With semicore potentials, which we tried afterwards, its median miss was 18%. We found none at In or H, or in a film.", "series": "Quadrupole couplings: added H atoms in amorphous In–Zn oxide (In:Zn = 5:1)", "cell": {"name": "cell 2, site 136", "atoms_with_no_defect": "In60 Zn12 O102", "side_Å": 13.31, "film's_density_g/cm³": 6.63}, "charge": "−1", "hydrogen_is": "H on metal", "atoms_within_4_Å_of_the_defect_or_described_below,_by_their_numbers_in_this_cell,_xyz_in_Å": "H 174: 0.00 0.00 0.00; In 49: -0.40 -1.75 -0.53; In 29: -0.79 1.85 -0.15; In 52: 1.67 -0.06 1.38; O 173: -0.59 0.80 -2.05; O 166: 0.17 -1.65 1.58; O 164: 2.59 0.46 -0.44; O 150: 1.08 2.19 1.15; O 94: -1.36 1.44 1.97; O 136: 0.88 -1.96 -2.18; O 106: -2.84 1.12 -0.50; In 3: -1.37 -0.42 2.90; Zn 69: -3.21 -0.61 0.24; O 72: -2.45 -1.82 -1.18; O 156: 0.80 0.37 3.38; In 59: 2.82 -1.12 -1.73; O 134: 0.54 3.20 -1.50; In 18: 0.89 1.71 -3.13; O 139: -0.73 -3.77 -0.09; In 32: -2.58 0.99 -2.72; In 14: 0.36 2.39 3.07; O 145: -2.96 -1.65 1.94", "about_this_form": ["A wider search in r²SCAN has since found a lower form at this site and charge.", "This form came from a search for H on metal, which usually isn't the lowest at this charge: in r²SCAN a hydroxyl beside a metal–metal bond is often lower."], "nuclei": [{"nucleus": "²H of atom 174", "is": "an H on metal", "neighbours_(and_how_many_O_each_metal_has)": "In at 1.87 Å (4 O), In at 2.02 Å (6 O), In at 2.16 Å (5 O); nearest O at 2.28 and 2.29 Å", "C_Q_MHz": {"r²SCAN": 0.047, "LAK": 0.048, "HSE06": 0.048}, "η": {"r²SCAN": 0.75, "LAK": 0.77, "HSE06": 0.75}}, {"nucleus": "¹⁷O of atom 173", "is": "the most changed O within 4 Å", "neighbours_(and_how_many_O_each_metal_has)": "In at 2.05 Å (5 O), In at 2.10 Å (6 O), In at 2.19 Å (6 O); H at 2.28 Å", "from_the_defect_Å": 2.28, "in_the_perfect_film": "In at 2.17 Å (6 O), In at 2.20 Å (5 O), In at 2.27 Å (5 O), In at 2.31 Å (6 O)", "moved_from_there_Å": 0.52, "in_the_perfect_film_in_r²SCAN": {"C_Q_MHz": -2.48, "η": 0.33}, "C_Q_MHz": {"r²SCAN": 2.55, "LAK": -2.33, "HSE06": 2.74}, "η": {"r²SCAN": 0.94, "LAK": 1.0, "HSE06": 0.92}}, {"nucleus": "¹¹⁵In of atom 49", "is": "the nearest metal to an H on metal", "neighbours": "O at 2.10, 2.10, 2.15 and 2.19 Å; H at 1.87 Å; nearest metal Zn at 2.92 Å", "from_the_defect_Å": 1.87, "in_the_perfect_film": "O at 2.07, 2.10, 2.12, 2.19 and 2.27 Å; nearest metal Zn at 2.94 Å", "moved_from_there_Å": 0.31, "in_the_perfect_film_in_r²SCAN": {"C_Q_MHz": -113, "η": 0.41}, "C_Q_MHz": {"r²SCAN": 170, "LAK": 169, "HSE06": 176}, "η": {"r²SCAN": 0.95, "LAK": 0.98, "HSE06": 0.96}}], "other_atoms_within_4_Å": {"columns": "the atom (and its neighbours), its distance from the defect in Å, C_Q in MHz in the perfect film in r²SCAN, the same here in r²SCAN, LAK and HSE06, and η here in r²SCAN", "rows": ["In 29 (6 O and 1 H, was 6 O) 2.02 142 -91 -91 -96 0.81", "In 52 (5 O and 1 H, was 5 O) 2.16 278 245 241 257 0.32", "O 166 (In3Zn) 2.29 2.42 1.62 1.52 1.77 0.87", "O 164 (In3) 2.67 4.24 4.90 4.56 5.15 0.09", "O 150 (In4) 2.69 2.41 2.47 2.34 2.60 0.16", "O 94 (In4) 2.79 2.17 2.16 2.03 2.24 0.64", "O 136 (In4) 3.07 3.86 3.25 3.01 3.47 0.58", "O 106 (In3Zn) 3.10 -1.71 -1.74 -1.63 -1.73 0.37", "In 3 (6 O) 3.23 -344 -331 -330 -346 0.39", "Zn 69 (4 O) 3.27 -14.5 -15.5 -15.8 -16.3 0.67", "O 72 (In2Zn2) 3.27 -3.53 -4.16 -3.98 -4.39 0.62", "O 156 (In4) 3.50 -1.86 -1.55 -1.43 -1.67 0.54", "In 59 (5 O) 3.50 -414 -319 -317 -338 0.73", "O 134 (In4) 3.57 -2.32 2.65 2.50 2.75 0.59", "In 18 (5 O) 3.67 203 -295 -293 -314 0.76", "O 139 (In2Zn2) 3.85 2.27 -2.46 -2.23 -2.73 0.95", "In 32 (6 O) 3.88 -178 148 145 156 0.75", "In 14 (5 O) 3.91 287 269 265 282 0.59", "O 145 (In3Zn) 3.91 5.21 5.36 5.03 5.60 0.15"]}, "run_times": ["r²SCAN ground state, with core levels and field gradients, in VASP, 2 runs (174 to 175 atoms): 627 to 863 s each on 16 vCPUs (AMD EPYC).", "LAK ground state, with core levels and field gradients, in VASP (175 atoms): 541 s on 16 vCPUs (Intel Xeon).", "HSE06 ground state, with core levels and field gradients, in VASP (175 atoms): 3,009 s on 16 vCPUs (Intel Xeon)."]}